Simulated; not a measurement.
{"formula": "LaCo2PN", "space_group": "Cmcm", "property": "electric field gradients and quadrupole couplings", "method": {"name": "r²SCAN", "program": "dft", "known_error": "In our tests on 74 crystals, none a known magnet or with a U, 83 quadrupole couplings lay typically 10% from the measured ones, but small ones can be far off, and in four salts with nearly degenerate d orbitals Fe's Mössbauer splittings were mostly 1.6 to 3 times too large."}, "notes": ["The gradients are for atoms at rest. Vzz is the tensor's principal value of largest size. A coupling is the size of eQVzz/h, for the isotope's tabulated quadrupole moment Q (Stone, IAEA, INDC(NDS)-0833, 2021).", "The gradients are those of the magnetic state, whose order, uneven filling of the orbitals or slight distortion can give a site a gradient or an asymmetry that the structure's symmetry forbids. Where it makes a site's atoms differ, the largest is given. An NQR line leaves out the hyperfine field of that order, which would split it.", "The remaining notes are on the crystal's structure and ground state.", "r²SCAN can give a metal moments that are too large, or that the real one lacks, and can choose the wrong order.", "r²SCAN puts the magnetic metals Cr, Fe and Co too low in energy beside many of their compounds, so this crystal's energy above the hull may be too high."], "caution": "Some of these results are doubtful; see the notes after them.", "structure": {"cell": {"a": 3.672, "b": 10.954, "c": 6.835}, "sites": [["La", "4c", 0, 0.4585, 0.25], ["Co", "8f", 0, 0.1739, 0.0526], ["P", "4c", 0, 0.7305, 0.25], ["N", "4a", 0, 0, 0]], "relaxed_in": "r²SCAN", "starting_structure": "a calculated one from the Alexandria database"}, "values": {"sites": {"La": {"Vzz_1e21_V_per_m2": 10.9, "asymmetry": 0.97, "isotope": "139La", "quadrupole_coupling_size_MHz": 54.1, "highest_NQR_line_MHz": 10.4}, "Co": {"Vzz_1e21_V_per_m2": 3.53, "asymmetry": 0.47, "Vzz_axis": "at 12° to its shortest bond (to N)", "isotope": "59Co", "quadrupole_coupling_size_MHz": 35.8, "highest_NQR_line_MHz": 7.5}, "P": {"Vzz_1e21_V_per_m2": -1.71, "asymmetry": 0.74}, "N": {"Vzz_1e21_V_per_m2": 2.38, "asymmetry": 0.32, "isotope": "14N", "quadrupole_coupling_size_MHz": 1.17, "highest_NQR_line_MHz": 0.975}}}, "ground_state": {"method": "r²SCAN", "program": "dft", "energy_above_hull_meV_per_atom": 157, "magnetic_order": "antiferromagnetic"}, "notes_on_the_results": {"notes": ["By Löwdin's projections, Co's d orbitals hold 7.78 electrons, and dxy + dx²−y² − (dxz + dyz)/2 − dz² is +0.29, with z along the axis of Vzz. These counts move charge from anions to cations, so they compare only between sites with like neighbours, and to about 0.03 electron. A positive imbalance makes Vzz more positive, but uneven p orbitals, which aren't counted, often outweigh it.", "At La, P and N, a coarser mesh of k-points may change the gradient by up to a quarter, or by 0.04 × 10²¹ V/m² where it is small.", "Where the asymmetry is near 1, Vzz's sign and axis say little.", "The remaining notes are on the crystal's structure and ground state.", "Against the structure on which the magnetic orders were first compared, the lowest one's relaxation strains the crystal by up to 1.2% and shifts atoms by up to 0.05 Å."]}, "run_times": {"this_property": ["r²SCAN single point with electric field gradients, 2 runs (10 atoms, spin-polarised): 2.2 min (3,024 k-points) and 2.5 min (1,344 k-points) on 16 vCPUs.", "r²SCAN single point (10 atoms, 800 k-points, spin-polarised): 1.8 min on 16 vCPUs (Intel Xeon).", "Together these used 1.7 vCPU-hours."]}}